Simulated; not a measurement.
{"formula": "Ta4InC2S", "space_group": "P-6m2", "property": "orbital make-up of the electronic states", "method": {"name": "r²SCAN, with Löwdin's projections of the states", "program": "our DFT code", "known_error": "In our tests on 61 crystals, our DFT code and VASP agreed within 0.05 eV on a centre and 1 point on a share nine times in ten, but another choice of orbitals often changes a share by 10 to 60% of itself, and typically moves a centre by 0.1 eV, or by 0.3 for an early metal's d and 0.7 for a metal's p."}, "notes": ["Our DFT code projects the states on free atoms' orbitals, made orthogonal by Löwdin's method, and our own script averages over energy, so counts and shares are approximate.", "A shell's centre is the mean energy of the middle 80% of its filled states, over all its element's atoms, and its marks are the means around their 10% and 90% points. Its count includes its share of the bonds, so a formally empty shell has one too.", "Energies are from the Fermi level, and states are counted down to −17 eV. A shell may have gaps between its marks, so its centre is a mean and needn't be a level. Weight in a distant band can pull a mark far out, and the centre too.", "Densities of states are of both spins, and are converged to about 5%, except beside narrow peaks and in dips. Those at the Fermi level are averaged over about 0.1 eV, so beside a steep edge they take in its tail.", "The rest of the states lies in shells that aren't named, such as most elements' outer s, or in no orbital, as between the atoms. Most metals' empty p shells aren't projected on, so their neighbours' counts and shares take in part of that weight.", "These states are calculated without spin–orbit coupling, which would split In 5p and Ta 5d."], "values": {"filled_shells": {"Ta 5d": {"electrons_per_atom": 4.0, "centre_eV": -4.04, "lower_mark_eV": -9.6, "upper_mark_eV": -0.7}, "In 5s": {"electrons_per_atom": 1.1, "centre_eV": -6.31, "lower_mark_eV": -9.1, "upper_mark_eV": -3.2}, "In 5p": {"electrons_per_atom": 2.2, "centre_eV": -3.63, "lower_mark_eV": -7.9, "upper_mark_eV": -1.4}, "C 2p": {"electrons_per_atom": 3.3, "centre_eV": -5.54, "lower_mark_eV": -7.3, "upper_mark_eV": -4.0}, "S 3p": {"electrons_per_atom": 4.5, "centre_eV": -6.43, "lower_mark_eV": -8.6, "upper_mark_eV": -3.8}}, "states_at_the_fermi_level_per_eV_per_atom": 0.32, "mean_states_per_eV_per_atom_in_ranges_from_the_fermi_level": {"−1.5 to 0 eV": 0.32, "−0.3 to 0 eV": 0.38, "0 to 0.3 eV": 0.29, "0 to 1.5 eV": 0.51}, "shares_at_the_fermi_level_percent": {"Ta 5d": 77, "C 2p": 6, "In 5p": 5, "S 3p": 3, "In 5s": 2, "the rest": 6}, "states_at_the_fermi_level_per_eV_per_atom_of_its_element": {"Ta 5d": 0.5, "In 5s": 0.056, "In 5p": 0.13, "C 2p": 0.079, "S 3p": 0.086}}, "structure": {"cell": {"a": 3.23, "c": 12.91}, "sites": [["Ta", "2g", 0, 0, 0.3614], ["Ta", "2h", "1/3", "2/3", 0.1847], ["In", "1a", 0, 0, 0], ["C", "2i", "2/3", "1/3", 0.2711], ["S", "1d", "1/3", "2/3", 0.5]], "relaxed_in": "r²SCAN", "starting_structure": "a calculated one from the Open Quantum Materials Database"}, "ground_state": {"method": "r²SCAN", "program": "our DFT code", "energy_above_hull_meV_per_atom": 100, "magnetic_order": "none"}, "notes_on_the_results": {"notes": ["Within 1.5 eV of the Fermi level the density of states, per eV and atom and averaged over about 0.1 eV, is highest (0.62) at +1.20 eV. Within 1.5 eV of the Fermi level it is lowest (0.18) at −1.45 eV."]}, "run_times": {"this_property": ["Our DFT code, r²SCAN single point with density of states (8 atoms, 507 k-points, 2,645-point k-mesh for the density of states): 63 s on 4 vCPUs (Intel Xeon)."]}}